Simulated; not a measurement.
{"formula": "Sc2InSn", "space_group": "P4/mmm", "property": "altermagnetism and spin splitting", "method": {"name": "r²SCAN", "program": "dft", "known_error": "Its classing of a given order agreed with a second analysis for all 137 antiferromagnets in our tests, so it is as sure as the calculated order and structure."}, "notes": ["The values leave out spin–orbit coupling.", "The remaining notes are on the crystal's structure and ground state.", "r²SCAN can give a metal moments that are too large, or that the real one lacks, and can choose the wrong order."], "caution": "The crystal's structure or ground state is in some doubt; see the notes after the results.", "structure": {"cell": {"a": 4.527, "c": 4.368}, "sites": [["Sc", "2e", 0, 0.5, 0.5], ["In", "1a", 0, 0, 0], ["Sn", "1c", 0.5, 0.5, 0]], "relaxed_in": "r²SCAN", "starting_structure": "a calculated one from the Alexandria database"}, "values": {"is_altermagnet": false, "largest_spin_moment_within_a_sphere_μB": 0.49}, "ground_state": {"method": "r²SCAN", "program": "dft", "energy_above_hull_meV_per_atom": 61, "magnetic_order": "antiferromagnetic", "kind_of_order_is_decided_in_this_method": false}, "notes_on_the_results": {"notes": ["In the calculated order, spins are parallel out to 3.20 Å, and opposed in all of the Sc–Sc pairs at 4.37 Å and in none at 4.53 Å. The real crystal's pattern can be another.", "It isn't an altermagnet, since a translation takes one spin's atoms to the other's, which makes the two spins' bands the same at every k-point. None of the orders that were searched is one.", "The remaining notes are on the crystal's structure and ground state.", "The magnetic order is undecided, since the lowest states are too close to rank with confidence."]}}